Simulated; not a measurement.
{"formula": "Zn(NO3)2·2H2O", "space_group": "P2_1/c", "property": "one free layer's structure and bands, and the energy to peel it off the crystal", "method": {"name": "r²SCAN+rVV10, with HSE06 for the gap that is marked so", "program": "dft", "known_error": "In our tests its exfoliation energies lay within the wide scatter of measurements for three crystals and 35% under the one measurement for a fourth, the gaps of 11 monolayers were on average a fifth narrower than tunnelling spectra give on a substrate (which itself narrows them), and the ionisation energies of three dichalcogenides were within 0.15 eV of the usual values on a substrate, so that with the narrow gaps their affinities came out 0.4 to 0.6 eV too large, while wide-gap BN's ionisation energy was 1.5 eV too small. Those tests were all without HSE06."}, "notes": ["The layers touch through hydrogen atoms and may be held by hydrogen bonds, which hold none of the crystals in our tests.", "The layer's values leave out spin–orbit coupling.", "The shortest contact between the crystal's layers is H–O.", "The layer was relaxed with about 14 Å of vacuum between its images, keeping its symmetry, and wasn't tested for distortions or unstable vibrations. Its cell is converged to about 0.3% by its stress, with any steps made between relaxations in fixed cells.", "The space group and the ground state are the bulk crystal's, as are the sizes of the errors in the later notes, though their warnings about the method hold for the layer too.", "The remaining notes are on the crystal's structure and ground state.", "The gap in r²SCAN+rVV10 is typically 20 to 30% too narrow, by our tests."], "caution": "Some of these results are doubtful; see the notes after them.", "values": {"exfoliation_energy_meV_per_Å2": 32.0, "exfoliation_energy_meV_per_atom": 53, "exfoliation_energy_without_relaxing_the_layer_meV_per_Å2": 41.4, "layer_band_gap_eV": 3.9, "layer_gap_is_direct": false, "layer_least_direct_gap_eV": 4.03, "layer_valence_top_at": "Γ", "layer_conduction_bottom_at": "S", "layer_band_gap_hse06_eV": 5.45, "layer_ionisation_energy_eV": 7.6, "layer_electron_affinity_eV": 3.69, "layer_magnetic_order": "none", "layer_thickness_between_outermost_nuclei_Å": 4.92, "layer_strain_when_freed_percent": {"least": -4.1, "greatest": 1.8}, "layer_spacing_in_the_crystal_Å": 5.58, "shortest_contact_between_layers_Å": 1.85}, "structure": {"free_layer": {"layer_group_in_its_standard_setting": "p2_1/b11", "cell": {"a": 6.008, "b": 8.079, "gamma": 90.0}, "columns": ["element", "x", "y", "height_Å"], "atoms": [["Zn", 0.0, 0.0, 0.0], ["Zn", 0.5, 0.5, 0.0], ["N", 0.6413, 0.8094, -1.443], ["N", 0.8587, 0.3094, -1.443], ["N", 0.1413, 0.6906, 1.443], ["N", 0.3587, 0.1906, 1.443], ["H", 0.1567, 0.0828, -2.159], ["H", 0.3433, 0.5828, -2.159], ["H", 0.1691, 0.6058, -1.041], ["H", 0.3309, 0.1058, -1.041], ["H", 0.6691, 0.8942, 1.041], ["H", 0.8309, 0.3942, 1.041], ["H", 0.6567, 0.4172, 2.159], ["H", 0.8433, 0.9172, 2.159], ["O", 0.569, 0.7474, -2.462], ["O", 0.931, 0.2474, -2.462], ["O", 0.7306, 0.4328, -1.49], ["O", 0.7694, 0.9328, -1.49], ["O", 0.2366, 0.022, -1.467], ["O", 0.2634, 0.522, -1.467], ["O", 0.5884, 0.753, -0.283], ["O", 0.9116, 0.253, -0.283], ["O", 0.0884, 0.747, 0.283], ["O", 0.4116, 0.247, 0.283], ["O", 0.7366, 0.478, 1.467], ["O", 0.7634, 0.978, 1.467], ["O", 0.2306, 0.0672, 1.49], ["O", 0.2694, 0.5672, 1.49], ["O", 0.069, 0.7526, 2.462], ["O", 0.431, 0.2526, 2.462]], "relaxed_in": "r²SCAN+rVV10"}, "bulk_crystal": {"cell": {"a": 5.576, "b": 5.899, "c": 8.421, "beta": 89.32}, "sites": [["Zn", "2a", 0, 0, 0], ["N", "4e", 0.2541, 0.148, 0.6979], ["H", "4e", 0.2056, 0.6665, 0.892], ["H", "4e", 0.4118, 0.7197, 0.4837], ["O", "4e", 0.0486, 0.1111, 0.7577], ["O", "4e", 0.2406, 0.7552, 0.4908], ["O", "4e", 0.266, 0.2364, 0.07], ["O", "4e", 0.4365, 0.0764, 0.7584]], "relaxed_in": "r²SCAN+rVV10", "starting_structure": "a measured one from the Crystallography Open Database"}}, "ground_state": {"method": "r²SCAN+rVV10", "program": "dft", "energy_above_hull_meV_per_atom": 0, "magnetic_order": "none"}, "notes_on_the_results": {"notes": ["The layer changes its shape when it's freed, with atoms moving by up to 0.7 Å.", "Where the edges lie is less sure than the gap, since other valleys may come close.", "In HSE06, by the DFT code, at the same positions and without spin–orbit coupling, the layer's gap is 5.45 eV, indirect by 0.14 eV. The nitrate ion also absorbs light near 4.1 eV, by an excitation within the ion, which a band gap leaves out (in water at 303 nm: Holliman et al., 2017, Sci. Rep. 7, 11105). The crystal's gap in HSE06 is 5.42 eV."]}, "run_times": {"this_property": ["r²SCAN+rVV10 single point, 16 runs (30 atoms): from 6 s to 10 s (both of those: 60 k-points) on 16 vCPUs (AMD EPYC), summing to 2.0 min.", "r²SCAN+rVV10 relaxation in a fixed cell, 9 runs (30 atoms): from 11 s (12 k-points, cell with vacuum, 5 steps) to 26 s (60 k-points, 12 steps) on 16 vCPUs (AMD EPYC), summing to 2.5 min.", "r²SCAN+rVV10 single point with band energies, 2 runs (30 atoms, 12 k-points, cell with vacuum): 19 s (bands at 58 k-points) and 19 s (bands at 32 k-points) on 16 vCPUs (AMD EPYC).", "HSE06 single point with band energies (30 atoms, 9 k-points, bands at 1 k-point, cell with vacuum): 33 s on 32 vCPUs (AMD EPYC).", "HSE06 single point with band energies (30 atoms, 24 k-points, bands at 2 k-points): 19 s on 16 vCPUs (AMD EPYC).", "Together these used 1.8 vCPU-hours."]}}